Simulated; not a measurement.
{"formula": "CaZrPd6", "space_group": "P4/mmm", "property": "plasma frequency and Fermi velocity", "method": {"name": "r²SCAN", "program": "The DFT code and BoltzTraP2 26.3.1", "known_error": "In our tests on 28 metals, its plasma frequencies missed the measured ones by 13% in the median and were mostly too high, most of all in the magnets Fe and FeSn, at 1.7 and 2.6 times the measured."}, "notes": ["BoltzTraP2 interpolated the bands from 160 irreducible k-points. The sums over the Fermi surface are at 300 K, without spin–orbit coupling. The plasma frequency is Drude's, unscreened. All electrons are taken to have one mean free path λ, which isn't calculated. Correlations that make electrons heavier are left out."], "structure": {"cell": {"a": 4.046, "c": 8.087}, "sites": [["Ca", "1a", 0, 0, 0], ["Zr", "1b", 0, 0, 0.5], ["Pd", "1c", 0.5, 0.5, 0], ["Pd", "1d", 0.5, 0.5, 0.5], ["Pd", "4i", 0, 0.5, 0.2623]], "relaxed_in": "r²SCAN", "starting_structure": "a calculated one from the Alexandria database"}, "values": {"plasma_frequency_eV": 3.95, "rms_fermi_velocity_1e5_m_per_s": 5.03, "resistivity_times_mean_free_path_1e-16_ohm_m2": 18.0, "lowest_plasma_frequency_eV": 3.92, "highest_plasma_frequency_eV": 4.0, "resistivity_times_mean_free_path_along_best_axis_1e-16_ohm_m2": 17.5, "resistivity_times_mean_free_path_along_worst_axis_1e-16_ohm_m2": 19.0}, "ground_state": {"method": "r²SCAN", "program": "dft", "energy_above_hull_meV_per_atom": 5, "magnetic_order": "none"}, "notes_on_the_results": {"notes": ["The plasma frequency is 3.92 eV in the ab plane and 4.00 along c, with a root mean square of 3.95. On their own k-mesh, these sums have 0.39 states per eV and atom at the Fermi level.", "The resistivity times λ is 17.5 × 10⁻¹⁶ Ω m² in the ab plane and 19.0 along c, with a harmonic mean of 18.0."]}, "run_times": {"this_property": ["r²SCAN single point with band energies, 2 runs (8 atoms, 384 k-points): 14 s (bands at 65 k-points) and 17 s (bands at 160 k-points) on 4 vCPUs (AMD EPYC).", "r²SCAN single point with band energies (8 atoms, 384 k-points, bands at 320 k-points): 14 s on 16 vCPUs (AMD EPYC).", "BoltzTraP2, band interpolation and Boltzmann transport, 2 runs (8 atoms, 5 bands): 7 s (65 irreducible k-points) and 9 s (160 irreducible k-points) on 4 vCPUs (Intel Xeon).", "Together these used 6.9 vCPU-minutes."]}}